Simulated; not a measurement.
{"formula": "Rb2NbSe2S", "space_group": "C2/m", "property": "relaxed structure and formation energy", "method": {"name": "r²SCAN+rVV10", "program": "dft"}, "notes": ["A learned potential took the relaxation's first steps, and DFT finished it. No distortion of lower symmetry was looked for, except any that an order of spins or orbitals brings, so the crystal may be unstable against one.", "The hull is built from a list of measured and predicted phases of these elements, in the same method. Most of those were relaxed by a learned potential and then loosely by DFT, which in a few left the potential's cell as it was.", "In our tests the cohesive energies of 22 transition metals missed by 0.4 eV per atom on average, and a compound carries its elements' errors in proportion.", "A label such as Rb1 counts that element's sites, in the structure's order.", "The formation energy is relative to bcc Rb, bcc Nb, trigonal Se and orthorhombic S₈.", "Our list of phases has no other structure of this formula, so none was compared."], "caution": "Some of these results are doubtful; see the notes after them.", "structure": {"cell": {"a": 14.048, "b": 7.182, "c": 10.07, "beta": 126.86}, "sites": [["Rb", "4i", 0.0831, 0, 0.3522], ["Rb", "4i", 0.2908, 0, 0.1807], ["Nb", "4i", 0.3921, 0, 0.8324], ["Se", "4i", 0.1976, 0, 0.771], ["Se", "4i", 0.3946, 0, 0.5957], ["S", "4g", 0, 0.2384, 0]], "relaxed_in": "r²SCAN+rVV10", "before_relaxation": {"source": "a calculated one from the Open Quantum Materials Database", "space_group": "C2/m", "cell": {"a": 14.514, "b": 7.288, "c": 10.304, "beta": 127.38}, "sites": [["Rb", "4i", 0.082, 0, 0.352], ["Rb", "4i", 0.3052, 0, 0.1894], ["Nb", "4i", 0.3919, 0, 0.835], ["Se", "4i", 0.2023, 0, 0.7772], ["Se", "4i", 0.3897, 0, 0.5975], ["S", "4g", 0, 0.2415, 0]]}}, "values": {"formation_energy_eV_per_atom": -1.331, "energy_above_hull_meV_per_atom": 34, "cohesive_energy_eV_per_atom": 4.15, "band_gap_eV": 1.1, "gap_is_direct": false, "least_direct_gap_eV": 1.35, "density_g_per_cm3": 3.71, "volume_Å3_per_atom": 33.87, "magnetic_order": "none", "dimensions_of_bonding": 3, "is_polar": false, "nearest_neighbours_Å": {"Nb–S": 2.37, "Nb–Se": 2.4, "Rb–Se": 3.35}, "neighbours": {"Rb1": "5 Se at 3.35 to 3.62 Å and 2 S at 3.45 Å", "Rb2": "5 Se (2 at 3.50, 1 at 3.56 and 2 at 3.61 Å) and 2 S at 3.74 Å", "Nb": "2 S at 2.37 Å, 2 Se at 2.40 and 2.41 Å and 1 Nb at 2.88 Å [NbS₂Se₂ tetrahedron, angles 105 to 116°]", "Se1": "1 Nb at 2.41 Å and 5 Rb (1 at 3.35, 2 at 3.50 and 2 at 3.61 Å)", "Se2": "1 Nb at 2.40 Å and 5 Rb at 3.50 to 3.62 Å", "S": "2 Nb at 2.37 Å (75° apart) and 4 Rb (2 at 3.45 and 2 at 3.74 Å)"}, "lowest_mixture_of_other_formulas": [{"formula": "Rb3NbSe4", "space_group": "Pnma", "share_of_atoms": 0.644, "formation_energy_eV_per_atom": -1.34, "structure_is_by_analogy": true}, {"formula": "RbNb6S8", "space_group": "P-3", "share_of_atoms": 0.167, "formation_energy_eV_per_atom": -1.385, "structure_is_from": "the Materials Project"}, {"formula": "Rb3NbS4", "space_group": "Pnma", "share_of_atoms": 0.156, "formation_energy_eV_per_atom": -1.472, "structure_is_from": "the Materials Project"}, {"formula": "Rb2Se", "space_group": "Pnma", "share_of_atoms": 0.033, "formation_energy_eV_per_atom": -1.264, "structure_is_by_analogy": true}], "energy_above_that_mixture_meV_per_atom": 34}, "notes_on_the_results": {"notes": ["Through its 2 Se and 2 S, Nb shares an edge with 1 Nb. That count leaves out Rb.", "The Rb₂Se in the mixture lies 3 meV per atom below a measured form, which is in space group Fm-3m (COD 1535077).", "The relaxed crystal is itself among the listed phases, one from OQMD.", "No moments survive from a start with parallel spins.", "The band gap is indirect, from the zone-boundary point k = (0.5, 0.5, −0.5) to Γ. The least direct gap lies at a point near k = (0, 0.42, 0). Here k is in the reciprocal axes of the conventional cell.", "At its size, the gap in r²SCAN+rVV10 is typically 20 to 40% too narrow, by our tests, and can be under half the real one."], "on_the_method": {"known_error": "On compounds with a large volume per atom in our tests, it missed measured formation enthalpies by 0.06 eV per atom and volumes by 1.7% on average. Its competing phases and elements may have used any of our builds. Put on one zero, their energies agreed within 0.13 meV per atom in nine of ten, but about one magnetic run in fifty ended in another state."}}, "run_times": {"relaxation_and_ground_state": ["The learned potential PET-MAD, first guess at the structure, which DFT may not use (12 atoms): 17 s on 4 vCPUs (AMD EPYC).", "r²SCAN+rVV10 single point (12 atoms, 24 k-points, spin-polarised): 29 s on 4 vCPUs (Intel Xeon).", "r²SCAN+rVV10 single point (12 atoms, 108 k-points): 8 s on 16 vCPUs (AMD EPYC).", "r²SCAN+rVV10 relaxation (12 atoms, 24 k-points, 7 steps): 7 s on 16 vCPUs (AMD EPYC).", "r²SCAN+rVV10 single point with band energies, 2 runs (12 atoms, 30 k-points): 13 s (bands at 37 k-points) and 29 s (bands at 73 k-points) on 16 vCPUs (Intel Xeon).", "r²SCAN+rVV10 single point with band energies (12 atoms, 30 k-points, bands at 15 k-points): 22 s on 4 vCPUs (Intel Xeon).", "Together these used 20 vCPU-minutes."]}}